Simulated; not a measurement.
{"formula": "Ba3ZnRu2O9", "space_group": "P-3m1", "property": "effective masses", "method": {"name": "r²SCAN without spin–orbit coupling or phonons, as the bare bands' conductivity masses, averaged over each edge's carriers at 300 K", "program": "The DFT code and BoltzTraP2 26.3.1", "known_error": "We have no test on magnets or on bands as narrow as its holes', whose masses depend strongly on the functional, and whose real carriers often hop as small polarons."}, "notes": ["A carrier's mass is the harmonic mean over directions.", "The distance to the next band is the least at one k-point, among the states within 0.1 eV of the edge.", "The moments are held in their order, which a real crystal may have lost at 300 K. Another order, even of nearly the same energy, can halve or double a heavy mass.", "The remaining notes are on the crystal's structure and ground state.", "r²SCAN can choose the wrong magnetic order, or give one to a crystal that really has none."], "caution": "Some of these results are doubtful; see the notes after them.", "structure": {"cell": {"a": 5.697, "c": 6.983}, "sites": [["Ba", "1a", 0, 0, 0], ["Ba", "2d", "1/3", "2/3", 0.3358], ["Zn", "1b", 0, 0, 0.5], ["Ru", "2d", "1/3", "2/3", 0.8307], ["O", "3e", 0.5, 0, 0], ["O", "6i", 0.1733, 0.8267, 0.6762]], "relaxed_in": "r²SCAN", "starting_structure": "a calculated one from the Alexandria database"}, "values": {"electron_mass_mₑ": 3.0, "electron_masses_by_direction_mₑ": {"in the ab plane": 2.4, "along c": 5.9}, "electron_density_of_states_mass_mₑ": 6.2, "effective_density_of_conduction_states_at_300_K_per_cm3": 3.8e+20, "conduction_bottom_at": "M", "distance_to_the_next_conduction_band_of_its_spin_eV": 0.12, "hole_mass_mₑ": 3.3, "hole_masses_by_direction_mₑ": {"in the ab plane": 3.2, "along c": 3.6}, "hole_density_of_states_mass_mₑ": 11, "effective_density_of_valence_states_at_300_K_per_cm3": 8.8e+20, "valence_top_at": "L", "distance_to_the_next_valence_band_of_its_spin_eV": 0.02}, "ground_state": {"method": "r²SCAN", "program": "dft", "energy_above_hull_meV_per_atom": 10, "magnetic_order": "antiferromagnetic"}, "notes_on_the_results": {"notes": ["The gap of these bands, 1.25 eV, is well under HSE06's, 2.55, so their edges may be other states than the real ones, or have other shapes.", "The remaining notes are on the crystal's structure and ground state.", "The crystal lies 10 meV per atom above another structure of this formula, one from the Materials Project in space group P6_3/mmc.", "Without a U, the gap in r²SCAN of a compound with moments on an open d shell can be several times too narrow.", "The ground state leaves out spin–orbit coupling, which is strong on Ru, and can change or remove the moments, and with them the order and any gap."]}, "run_times": {"this_property": ["r²SCAN single point with band energies, 5 runs (15 atoms, 243 k-points, spin-polarised): from 35 s (bands at 38 k-points) to 2.9 min (bands at 320 k-points) on 16 vCPUs (Intel Xeon), summing to 7.7 min.", "BoltzTraP2, band interpolation and Boltzmann transport (15 atoms, 14 bands, 498 irreducible k-points): 8 s on 4 vCPUs (AMD EPYC).", "Together these used 2.1 vCPU-hours."]}}